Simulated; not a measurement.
{"property": "migration barrier of a dopant or an impurity", "host": "ZnTe", "host_structure": "zinc-blende", "guest": "Ga", "defect": "interstitial Ga", "charge": 1, "unpaired_electrons": 0, "choice_of_charge": "A rough first look in r²SCAN tried the charges +3 and +1. This one was taken as the lowest of those over part of the gap. It needn't be the stable one at a given Fermi level.", "definition": "The highest point of the lowest path that was found on which the guest can travel without end in at least one direction, counted from the defect's lowest form (a form is a relaxed local minimum), at a fixed charge and spin. As for diffusion in equilibrium, the path needn't pass through that form, though a guest that starts there has to get out of it first. The guest may take a host atom's site while that atom stays beside it (within 3.3 Å for the lowest form, unless the path has a lower one, and about 4.7 Å on the way, or 0.3 Å more in the larger cell). It leaves out the energy to form the defect, and any trapping at others.", "method": "Plane-wave PAW DFT in our DFT code, on the host's r²SCAN lattice, with the supercell fixed and all atoms free. Forms were relaxed from many starts and joined by climbing-image elastic bands, in r²SCAN at 420 eV, in 64 sites with 2×2×2 k-points. The search then went on from its low forms and hops in 128 sites with one mean-value k-point. In all it took 51 relaxations and 28 bands in r²SCAN. r²SCAN's barrier is from single points on the deciding structures, at 520 eV with 2×2×2 k-points. HSE06's adds to each of those the change from r²SCAN to HSE06 in the 64-site cell, where both relaxed the forms and the bands. HSE06 had no search of its own. The barrier has no spin polarisation. Single points at 420 eV, with the searches' k-points, then tested the lowest form and the highest saddle against r²SCAN's triplet and, if that lay under 2.5 eV above, against a start with opposite spins. Warnings about magnetism can come from those. A charged cell has a uniform background, and no correction, which would nearly cancel in a barrier. There is no zero-point, thermal, spin–orbit or added dispersion term.", "known_errors": "Against measured barriers of interstitials, r²SCAN missed 13 in covalent semiconductors, mostly silicon, by 0.11 eV on average (at worst 0.75 too low); 5 of H, Li and He in TiO₂, SnO₂ and In₂O₃ by 0.42 eV on average (at worst 1.15 too low); and 10 loosely measured ones, most in nitrides, by 0.43 eV on average (at worst 1.15 too low). HSE06 did about as well. None was of a halogen or in HfO₂, ZrO₂ or Al₂O₃, and a measured barrier can include trapping or be along a harder direction. The search can miss a lower form or path. A second one, with other random starts and twice the effort, moved 3 of 97 barriers by over 0.1 eV. VASP, on the same structures, came within 0.02 eV of 18 r²SCAN barriers of closed-shell defects in hosts with a gap, on average, and 0.11 at worst.", "migration_barrier_eV": {"r2SCAN": 1.16, "HSE06": 1.24}, "r2SCAN_barrier_is_for_travel": "in all three dimensions", "directions": {"about": "These are r²SCAN's as relaxed, and those by extent count from form A. Directions and planes are in the conventional cell, and stand for their equivalents, which together may span more dimensions than one path does. All but the lowest had a lighter search, and so are upper bounds.", "r2SCAN_barriers_by_extent_of_travel_eV": {"in all three dimensions": 1.21}}, "path": {"about": "Structures and energies here are r²SCAN's as relaxed, before the final single points, and energies count from form A. A letter stands for all of a form's copies by symmetry, and a hop may be taken either way. Up to five of the lowest forms are listed, with those on the path. Other atoms than those named may lie well off their sites.", "forms": {"A": {"r2SCAN_energy_eV": 0.0, "is": "Ga between the sites. Nearest to the guest are 4 Zn at 2.77 to 2.78 Å and 6 Te at 3.11 to 3.13 Å."}, "B": {"r2SCAN_energy_eV": 0.57, "is": "Ga between the sites. Nearest to the guest are 4 Te at 2.79 to 2.81 Å and 6 Zn at 3.12 to 3.16 Å."}, "C": {"r2SCAN_energy_eV": 0.84, "is": "Ga between the sites, with a displaced Zn atom 2.4 Å from it. Nearest to the guest are 1 Zn at 2.35 Å and 3 Te at 2.67 to 2.68 Å."}}, "hops": [{"hop": 1, "between": ["A", "B"], "largest_moves": "Ga by 2.6 Å", "r2SCAN_energies_along_it_eV": [0.0, 0.18, 0.74, 1.21, 0.93, 0.64, 0.58], "is_the_highest": true}], "a_sequence_of_hops_that_repeats": [1, 1], "at_the_highest_saddle": "Nearest to the guest are 3 Zn at 2.71 to 2.74 Å and 3 Te at 2.81 to 2.83 Å."}, "r2SCAN_as_relaxed_by_sites_in_the_supercell_eV": {"64": 1.16, "128": 1.21, "64, for the larger cell's form and saddle": 1.16}, "structures": {"about": "The cells are the host's r²SCAN ones. The atoms are those within 4.5 Å of the guest, in Å from it, as r²SCAN relaxed them. The saddle needn't lie beside the lowest form.", "space_group": "F-43m (216)", "conventional_cell_ang": [[6.114, 0.0, 0.0], [0.0, 6.114, 0.0], [0.0, 0.0, 6.114]], "supercell_ang": [[0.0, 12.227, 12.227], [12.227, 0.0, 12.227], [12.227, 12.227, 0.0]], "lowest_form": ["Ga 0.00 0.00 0.00", "Zn -1.59 -1.61 -1.60", "Zn -1.59 1.60 1.61", "Zn 1.61 -1.61 1.59", "Zn 1.61 1.60 -1.60", "Te -3.11 0.00 0.00", "Te 0.01 3.12 0.00", "Te 0.01 -0.01 -3.12", "Te 0.01 0.00 3.12", "Te 0.00 -3.13 0.00", "Te 3.13 0.00 0.00"], "highest_saddle": ["Ga 0.00 0.00 0.00", "Zn 0.71 -2.52 0.70", "Zn 0.71 0.69 -2.52", "Zn -2.54 0.72 0.72", "Te -1.06 2.41 -1.01", "Te -1.06 -1.01 2.41", "Te 2.41 -1.04 -1.04", "Te 2.05 2.06 2.06", "Zn 3.75 0.59 0.59", "Zn 0.59 3.75 0.61", "Zn 0.59 0.60 3.75", "Te -0.88 -0.87 -3.92", "Te -0.88 -3.93 -0.87", "Te -3.94 -0.86 -0.86", "Zn -2.40 -2.39 -2.39"]}, "warnings_in_any_run_including_those_set_aside": {"cutoff_below_recommended": "The cutoff of 420 eV is below the recommended 500 eV.", "neb_end_point": "The last end point has a residual force of 0.0818 eV/Å, so the barrier from this end point is underestimated.", "lost_moment": "An atom or the cell lost its initial magnetic moment."}, "run_times": ["a first look at one charge, with several r²SCAN relaxations side by side, in our DFT code (65 atoms): 1,014 s on 16 vCPUs (AMD EPYC).", "a stretch of the search, which is many r²SCAN relaxations and elastic bands, in our DFT code, 3 runs (65 to 129 atoms): 3,084 to 6,681 s each on 16 vCPUs (AMD EPYC).", "r²SCAN single point, in our DFT code, 2 runs (65 atoms): 61 to 84 s each on 16 vCPUs (AMD EPYC).", "r²SCAN single point, at the higher cutoff and on the finer mesh, in our DFT code, 3 runs (129 atoms): 211 to 245 s each on 16 vCPUs (AMD EPYC).", "relaxations in r²SCAN and then in HSE06, in our DFT code (65 atoms): 413 s on 16 vCPUs (AMD EPYC).", "elastic bands in r²SCAN and then in HSE06, with their ends' relaxations, in our DFT code, 2 runs (65 atoms): 725 to 1,319 s each on 32 vCPUs (AMD EPYC).", "HSE06 single point, in our DFT code (65 atoms): 283 s on 16 vCPUs (AMD EPYC).", "r²SCAN single points that test a closed shell against spin-polarised states, in our DFT code (129 atoms): 550 s on 16 vCPUs (AMD EPYC).", "r²SCAN and HSE06 single points that test a closed shell against spin-polarised states, in our DFT code, 2 runs (65 atoms): 1,950 to 2,009 s each on 16 vCPUs (AMD EPYC)."]}